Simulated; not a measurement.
{"formula": "LiY2Ti2O5S2", "space_group": "Immm", "property": "electric field gradients and quadrupole couplings", "method": {"name": "r²SCAN", "program": "dft", "known_error": "In our tests on 74 crystals, none a known magnet or with a U, 83 quadrupole couplings lay typically 10% from the measured ones, but small ones can be far off, and in four salts with nearly degenerate d orbitals Fe's Mössbauer splittings were mostly 1.6 to 3 times too large."}, "notes": ["The gradients are for atoms at rest. Vzz is the tensor's principal value of largest size. A coupling is the size of eQVzz/h, for the isotope's tabulated quadrupole moment Q (Stone, IAEA, INDC(NDS)-0833, 2021). A site's number counts its element's sites in the structure's order.", "The gradients are those of the magnetic state, whose order, uneven filling of the orbitals or slight distortion can give a site a gradient or an asymmetry that the structure's symmetry forbids. Where it makes a site's atoms differ, the largest is given. An NQR line leaves out the hyperfine field of that order, which would split it.", "The remaining notes are on the crystal's structure and ground state.", "Without a U, r²SCAN can turn an insulating oxide or halide with moments into a metal."], "caution": "Some of these results are doubtful; see the notes after them.", "structure": {"cell": {"a": 3.839, "b": 3.929, "c": 22.213}, "sites": [["Li", "2a", 0, 0, 0], ["Y", "4j", 0.5, 0, 0.1642], ["Ti", "4j", 0.5, 0, 0.415], ["O", "2d", 0.5, 0, 0.5], ["O", "4i", 0, 0, 0.0925], ["O", "4i", 0, 0, 0.3978], ["S", "4j", 0.5, 0, 0.2957]], "relaxed_in": "r²SCAN", "starting_structure": "a measured one from the Crystallography Open Database"}, "values": {"sites": {"Li": {"Vzz_1e21_V_per_m2": 0.34, "asymmetry": 0.24, "isotope": "7Li", "quadrupole_coupling_size_MHz": 0.326, "highest_NQR_line_MHz": 0.164}, "Y": {"Vzz_1e21_V_per_m2": -3.6, "asymmetry": 0.01}, "Ti": {"Vzz_1e21_V_per_m2": 4.35, "asymmetry": 0.78, "Vzz_axis": "along c (towards a neighbouring O)", "isotope": "49Ti", "quadrupole_coupling_size_MHz": 26.0, "highest_NQR_line_MHz": 5.2}, "O1": {"Vzz_1e21_V_per_m2": -0.97, "asymmetry": 0.8, "isotope": "17O", "quadrupole_coupling_size_MHz": 0.603, "highest_NQR_line_MHz": 0.165}, "O2": {"Vzz_1e21_V_per_m2": 0.7, "asymmetry": 0.68, "isotope": "17O", "quadrupole_coupling_size_MHz": 0.435, "highest_NQR_line_MHz": 0.121}, "O3": {"Vzz_1e21_V_per_m2": -1.62, "asymmetry": 0.95, "isotope": "17O", "quadrupole_coupling_size_MHz": 1.0, "highest_NQR_line_MHz": 0.268}, "S": {"Vzz_1e21_V_per_m2": -2.03, "asymmetry": 0.14, "isotope": "33S", "quadrupole_coupling_size_MHz": 3.4, "highest_NQR_line_MHz": 1.71}}}, "ground_state": {"method": "r²SCAN", "program": "dft", "energy_above_hull_meV_per_atom": 46, "magnetic_order": "ferromagnetic", "kind_of_order_is_decided_in_this_method": false}, "notes_on_the_results": {"notes": ["At Li, Y, O1, O2, O3 and S, a coarser mesh of k-points may change the gradient by up to a quarter, or by 0.04 × 10²¹ V/m² where it is small.", "Where the asymmetry is near 1, Vzz's sign and axis say little.", "The remaining notes are on the crystal's structure and ground state.", "The magnetic order is undecided, since the lowest states are too close to rank with confidence. DFT often gives a metal weak moments that the real one lacks, so this one's may not be real.", "The ground state's Fermi level lies about 0.8 eV above a gap of about 1.4 eV, with 1 electron between them for every 12 atoms."]}, "run_times": {"this_property": ["r²SCAN single point with electric field gradients, 2 runs (12 atoms, spin-polarised): 24 s (640 k-points) and 68 s (1,152 k-points) on 16 vCPUs (AMD EPYC)."]}}